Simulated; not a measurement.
{"formula": "N2O3", "space_group": "P2_12_12_1", "property": "spin–orbit splittings at the band edges", "method": {"name": "r²SCAN with spin–orbit coupling", "program": "dft", "known_error": "In our tests on 11 semiconductors with no atom heavier than tellurium, r²SCAN's split-off energies were typically 5% under the measured ones (in Carrier and Wei, arXiv:cond-mat/0403409), while its gaps are usually too narrow, and its spin splittings have had only one test against measurement (Sakano et al., arXiv:1205.3005)."}, "notes": ["The bands, and so the gap, were made self-consistent with spin–orbit coupling, with no atom moved.", "Coordinates of k are in the reciprocal axes of the conventional cell."], "caution": "The crystal's structure or ground state is in some doubt; see the notes after the results.", "values": {"r²SCAN_gap_without_the_coupling_eV": 1.44, "r²SCAN_gap_with_the_coupling_eV": 1.43, "valence_top_at": "near k = (0, 0.35, 0)", "conduction_bottom_at": "Γ", "valence_spin_splitting_meV": 1, "conduction_spin_splitting_meV": 0, "conduction_spin_splitting_coefficient_α_eV_Å": "under 0.05"}, "structure": {"cell": {"a": 5.014, "b": 6.192, "c": 8.493}, "sites": [["N", "4a", 0.0824, 0.006, 0.3463], ["N", "4a", 0.0829, 0.8505, 0.877], ["O", "4a", 0.0236, 0.4066, 0.5022], ["O", "4a", 0.0052, 0.72, 0.7819], ["O", "4a", 0.0646, 0.8911, 0.4482]], "relaxed_in": "r²SCAN+rVV10", "starting_structure": "a calculated one from the Materials Project"}, "ground_state": {"method": "r²SCAN+rVV10", "program": "dft", "energy_above_hull_meV_per_atom": 168, "magnetic_order": "none"}, "notes_on_the_results": {"notes": ["Without the coupling, neither edge is a threefold level that lies clear of the other bands, so no split-off energy is given.", "Spins at the valence edge: the band's two branches lie 1.4 meV apart. The edge lies 0.148 Å⁻¹ from the zone-boundary point k = (0, 0.5, 0), where time reversal makes them meet, and 27 meV higher than the band there. That is more than the splitting, so the edge has been moved by something else, and no Rashba coefficient describes it.", "Spins at the conduction edge: the band's two branches lie within 1 meV of each other. Near Γ they have no splitting that is linear in k, or one with a coefficient under 0.05 eV Å.", "The remaining notes are on the crystal's structure and ground state.", "Learned potentials relaxed some other structures of this formula and put them higher, and DFT didn't calculate them, so one may still be lower.", "In our tests on crystals of molecules, so narrow a gap in r²SCAN+rVV10 was typically 25 to 40% narrower than HSE06's, which may itself be too narrow."]}, "run_times": {"this_property": ["r²SCAN single point, 2 runs (20 atoms): 12 s (36 k-points) and 38 s (160 k-points) on 4 vCPUs.", "r²SCAN single point with band energies (20 atoms, 36 k-points, bands at 78 k-points): 7 s on 16 vCPUs (AMD EPYC).", "r²SCAN single point with band energies (20 atoms, 36 k-points, bands at 23 k-points): 15 s on 4 vCPUs (AMD EPYC).", "r²SCAN+SOC single point with band energies (20 atoms, 36 k-points, with a search for the band edges): 2.3 min on 16 vCPUs (AMD EPYC).", "Together these used 42 vCPU-minutes."]}}